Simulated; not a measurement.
{"formula": "Ag3Zn4F12", "space_group": "Im-3", "property": "electric field gradients and quadrupole couplings", "method": {"name": "r²SCAN", "program": "dft", "known_error": "In our tests on 74 crystals, none a known magnet or with a U, 83 quadrupole couplings lay typically 10% from the measured ones, but small ones can be far off, and in four salts with nearly degenerate d orbitals Fe's Mössbauer splittings were mostly 1.6 to 3 times too large."}, "notes": ["The gradients are for atoms at rest. Vzz is the tensor's principal value of largest size. A coupling is the size of eQVzz/h, for the isotope's tabulated quadrupole moment Q (Stone, IAEA, INDC(NDS)-0833, 2021).", "The gradients are those of the magnetic state, whose order, uneven filling of the orbitals or slight distortion can give a site a gradient or an asymmetry that the structure's symmetry forbids. Where it makes a site's atoms differ, the largest is given. An NQR line leaves out the hyperfine field of that order, which would split it.", "The remaining notes are on the crystal's structure and ground state.", "Without a U, r²SCAN can turn an insulating oxide or halide with moments into a metal.", "r²SCAN can give a metal moments that are too large, or that the real one lacks, and can choose the wrong order."], "caution": "Some of these results are doubtful; see the notes after them.", "values": {"sites": {"Ag": {"Vzz_1e21_V_per_m2": -1.21, "asymmetry": 0.2}, "Zn": {"Vzz_1e21_V_per_m2": 0.78, "asymmetry": 0.0, "Vzz_axis": "along ⟨111⟩", "isotope": "67Zn", "quadrupole_coupling_size_MHz": 2.3, "highest_NQR_line_MHz": 0.69}, "F": {"Vzz_1e21_V_per_m2": -7.14, "asymmetry": 0.81}}}, "structure": {"cell": {"a": 7.877}, "sites": [["Ag", "6b", 0, 0.5, 0.5], ["Zn", "8c", 0.25, 0.25, 0.25], ["F", "24g", 0, 0.2091, 0.2969]], "relaxed_in": "r²SCAN", "starting_structure": "a calculated one from the Alexandria database"}, "ground_state": {"method": "r²SCAN", "program": "dft", "energy_above_hull_meV_per_atom": 21, "magnetic_order": "ferromagnetic", "kind_of_order_is_decided_in_this_method": false}, "notes_on_the_results": {"notes": ["Among the atoms of Zn, Vzz lies along 4 different directions.", "At Ag and F, a coarser mesh of k-points may change the gradient by up to a quarter, or by 0.04 × 10²¹ V/m² where it is small.", "Where the asymmetry is near 1, Vzz's sign and axis say little.", "The remaining notes are on the crystal's structure and ground state.", "The magnetic order is undecided, since the lowest states are too close to rank with confidence."]}, "run_times": {"this_property": ["r²SCAN single point with electric field gradients, 2 runs (19 atoms, spin-polarised): 22 s (8×8×8 k-mesh) and 33 s (864 k-points) on 16 vCPUs (AMD EPYC)."]}}